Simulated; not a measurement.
{"formula": "SrClF", "space_group": "P4/nmm", "property": "infrared spectrum", "method": {"name": "r²SCAN, from the harmonic vibrations at Γ and the Born charges", "program": "dft", "known_error": "In our tests of r²SCAN on 200 measured infrared and Raman lines of 41 crystals, half of the frequencies were within 1.6% and nine in ten within 7%, soft ones worst, but no intensity was compared with a measurement."}, "notes": ["By symmetry, the optical modes are 2A1g + B1g + 3Eg, seen in Raman spectra alone; and 2A2u + 2Eu, seen in infrared spectra alone.", "Only a few kinds of bond are examined in naming a mode's motion, so it may also stretch others.", "The lines are at their harmonic, transverse frequencies. Stability away from Γ wasn't calculated. Intensities are areas, averaged over directions and for a mole of the formula as it's written. A relative one has the largest as 100, and is null where symmetry forbids the line. Brackets give the direction of the field that is absorbed. Only the main shares of the kinetic energy are given.", "The remaining notes are on the crystal's structure and ground state.", "The gap of a halide in r²SCAN is typically 25 to 35% too narrow, by our tests."], "structure": {"origin_choice": 2, "cell": {"a": 4.124, "c": 6.98}, "sites": [["Sr", "2c", 0.25, 0.25, 0.2002], ["Cl", "2c", 0.25, 0.25, 0.6453], ["F", "2a", 0.75, 0.25, 0]], "relaxed_in": "r²SCAN", "starting_structure": "a measured one from the Crystallography Open Database"}, "values": {"infrared_active_lines": 4, "strongest_line_cm-1": 230, "its_intensity_km_per_mol": 252, "total_intensity_km_per_mol": 601, "highest_polar_longitudinal_frequency_cm-1": 376, "lines": [{"frequency_cm-1": 107, "symmetry": "Eg", "relative_intensity": null, "raman_active": true, "kinetic_energy": "Sr 89%"}, {"frequency_cm-1": 133, "symmetry": "Eu (⊥ c)", "relative_intensity": 55, "raman_active": false, "kinetic_energy": "Cl 75%, Sr 23%"}, {"frequency_cm-1": 145, "symmetry": "A2u (∥ c)", "relative_intensity": 45, "raman_active": false, "kinetic_energy": "Cl 66%, Sr 33%"}, {"frequency_cm-1": 162, "symmetry": "A1g", "relative_intensity": null, "raman_active": true, "kinetic_energy": "Sr 73%, Cl 27%"}, {"frequency_cm-1": 165, "symmetry": "Eg", "relative_intensity": null, "raman_active": true, "kinetic_energy": "Cl 90%"}, {"frequency_cm-1": 194, "symmetry": "A1g", "relative_intensity": null, "raman_active": true, "kinetic_energy": "Cl 73%, Sr 27%"}, {"frequency_cm-1": 230, "symmetry": "Eu (⊥ c)", "relative_intensity": 100, "raman_active": false, "kinetic_energy": "F 85%", "motion": "stretches Sr–F"}, {"frequency_cm-1": 242, "symmetry": "B1g", "relative_intensity": null, "raman_active": true, "kinetic_energy": "F 100%", "motion": "stretches Sr–F"}, {"frequency_cm-1": 295, "symmetry": "Eg", "relative_intensity": null, "raman_active": true, "kinetic_energy": "F 97%", "motion": "stretches Sr–F"}, {"frequency_cm-1": 314, "symmetry": "A2u (∥ c)", "relative_intensity": 38, "raman_active": false, "kinetic_energy": "F 85%", "motion": "stretches Sr–F"}]}, "ground_state": {"method": "r²SCAN", "program": "dft", "energy_above_hull_meV_per_atom": 0, "magnetic_order": "none"}, "notes_on_the_results": {"notes": ["The Born charges, as means over directions and each element's atoms, are 2.51 for Sr, −1.18 for Cl and −1.34 for F."]}, "run_times": {"this_property": ["r²SCAN DFPT Γ-point phonons, permittivity and Born charges with their ground state (6 atoms, 72 k-points, further k-points of its own for the field's response): 15 s on 4 vCPUs (AMD EPYC)."]}}